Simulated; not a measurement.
{"title": "Dissociative adsorption, on bare anatase TiO₂(101): Hf(NMe₂)₄ dissociates at its bond to NMe₂", "sort": "dissociative adsorption", "process": "Steps of this sort occur in chemical vapour and atomic layer deposition. These molecules and this surface are one of many combinations that were calculated for comparison, and need not be a working process.", "equation": "Hf(NMe₂)₄ → Hf(NMe₂)₃* + NMe₂*", "notation": "A star marks what is bound to the surface. NMe₂ is dimethylamido.", "surface": "bare anatase TiO₂(101)", "molecules": ["Hf(NMe₂)₄, tetrakis(dimethylamido)hafnium (TDMAH)"], "series": [{"series": "on several surfaces: Hf(NMe₂)₄ dissociates at its bond to NMe₂", "what_changes": "the surface", "here": "bare anatase TiO₂(101)"}, {"series": "on bare anatase TiO₂(101): M(NMe₂)₄ dissociates at its bond to NMe₂", "what_changes": "the central atom M", "here": "Hf"}, {"series": "on bare anatase TiO₂(101): HfL₄ dissociates at its bond to L", "what_changes": "the ligand L", "here": "NMe₂"}, {"series": "on bare anatase TiO₂(101): Hf(NMe₂)₄ loses one NMe₂ after another, the first as it arrives from the gas", "what_changes": "the number of ligands already lost", "here": 0}], "method": {"slab": "The slab was cut from the bulk crystal, with 4 corrugated layers, of which the lowest is held. Its back is bare and relaxed. The cell has r²SCAN+rVV10's own lattice constants. For this record DFT relaxed all but the 36 held atoms of the slab's 144 (Ti₄₈O₉₆), in a periodic cell of 11.33 by 10.25 Å at 90° (1.16 nm²) that is 30 Å high.", "dft": "Plane-wave PAW DFT in our DFT code, with a cutoff of 540 eV (around which the plane waves fade out), the Γ point alone, Gaussian smearing of 0.01 eV and a dipole correction. Each gas is one molecule in a box, at the same cutoff. Structures were converged on r²SCAN+rVV10's own forces, to 0.03 eV/Å unless a doubt says otherwise, by our optimiser, in which a learned potential only chooses the next point. Each energy is then a single point with a search for lower electronic states, magnetic ones included. The values in HSE06-D3(BJ), rev-vdW-DF2 and RPBE are such single points on r²SCAN+rVV10's structures, and not those methods' own minima or saddles. RPBE has no dispersion term, so can put a state that dispersion binds, as it does a large adsorbed molecule, far too high.", "search": "Paths were searched with the potential PET-MAD (PET-MAD-S 1.6, learned from r²SCAN without spin), with D3(BJ) added. From 10 choices of reacting atoms it relaxed 224 poses with the bonds half made, tried to climb from 32 of them to saddles, and drove the bonds from 20 other starts, and found 10 paths, repeats included. The choices were of these sorts: with the molecule's Hf brought to an O atom bonded to two Ti, and its N to a Ti atom bonded to five O, across the bond between those; with the molecule's Hf brought to an O atom bonded to two Ti, and its N to a Ti atom bonded to five O; with the molecule's Hf brought to an O atom bonded to three Ti, and its N to a Ti atom bonded to five O, across the bond between those; with the molecule's Hf brought to an O atom bonded to three Ti, and its N to a Ti atom bonded to five O. A second learned potential made 181 further searches for saddles and relaxed 200 poses of the adsorbed gas. 6 of the lowest paths were then tried in DFT. The record gives one that runs downhill from the gas if there is one, and otherwise the lowest, preferring those without side reactions. A lower path, or another reaction altogether, may exist. Any barrier between the gas and the path's start wasn't searched for in DFT.", "zero_point_terms": "They are harmonic, from the vibrations of 15 atoms at and around the reacting bonds, with all the others held. Each is for r²SCAN+rVV10's own states, and needn't suit a method whose value is between others. None is given for a value whose free molecule isn't wholly among those atoms.", "warnings": "The optimiser's points go through the program's interface for dynamics, which can warn of a trajectory's energy whenever the search jumps to an unrelated structure. A real change of electronic state at a given structure shows against its single point, and is then listed as a doubt."}, "known_errors": ["This sort of step missed our check against measurements. Against 2 measured activation energies of water's and methanol's sticking on Si(001), with zero-point terms added, r²SCAN+rVV10 was off by 0.45 eV on average (123% of their mean size), and too low in each. On the same structures the error was 0.27 eV (74%) in HSE06-D3(BJ), 0.33 eV (92%) in rev-vdW-DF2, 0.15 eV (40%) in RPBE. An apparent activation energy of sticking is only a rough measure of the saddle's energy from the gas. No precursor was checked.", "In 97 random steps of this kind, searched with one potential, a second search with twice the tries found a path more than 0.1 eV lower, or one with no barrier, in 16, where barriers averaged 0.9 eV. Three slower ones hadn't ended, and neither search can find a mechanism that wasn't among its routes.", "On our structures, mostly of non-metals, VASP's single points repeated 133 of r²SCAN+rVV10's barriers to 0.008 eV on average (1% of their mean size), and 159 reaction energies to 0.012 eV (1%). A finer k-mesh moved such values by under 0.01 eV on average (under 1%), and by 0.17 eV at most.", "Energies are electronic ones, extrapolated to no smearing, with no zero-point, thermal or entropy terms and no spin–orbit coupling. They hold for this slab and coverage, and the slab's size wasn't varied for this case."], "doubts": ["Some of these results are doubtful; see the notes after them."], "reacting_bonds": {"site_and_mechanism": "with the molecule's Hf brought to an O atom bonded to three Ti, and its N to a Ti atom bonded to five O, across the bond between those", "bonds_to_form": ["Hf145–O127", "N147–Ti136"], "bonds_to_break": ["Hf145–N147"], "bonds_free_to_break_or_stay": ["O127–Ti136"]}, "outcome": "No saddle was found. The path rose to a shallow minimum 0.16 eV above its start. So as far as it was followed, the step needs only the rise to the path's end.", "values": [{"quantity": "rise with no saddle", "definition": "The energy of the path's end less that of the path's start. r²SCAN+rVV10 found no saddle on the way. The other methods didn't test for one.", "eV": {"r²SCAN+rVV10": 0.16, "HSE06-D3(BJ)": 0.18, "rev-vdW-DF2": 0.13, "RPBE": 0.06}, "agreement": "The slab's 3 methods with dispersion span 0.05 eV, or 31% of r²SCAN+rVV10's value.", "zero_point_term_to_add_eV": {"r²SCAN+rVV10": 0.0}}, {"quantity": "largest rise", "definition": "Each method's own largest rise from one state to a later one, between the reactants and the products, among the states that it calculated. In r²SCAN+rVV10 it's from the path's start to the path's end.", "eV": {"r²SCAN+rVV10": 0.16, "HSE06-D3(BJ)": 0.18, "rev-vdW-DF2": 0.13, "RPBE": 0.55}, "agreement": "The slab's 3 methods with dispersion span 0.05 eV, or 31% of r²SCAN+rVV10's value.", "zero_point_term_to_add_eV": {"r²SCAN+rVV10": 0.0}}, {"quantity": "adsorption energy", "definition": "The energy of the path's start less that of the reactants apart. It's negative where the gas binds, before it reacts. Only places near the reacting sites were searched.", "eV": {"r²SCAN+rVV10": -3.65, "HSE06-D3(BJ)": -3.82, "rev-vdW-DF2": -2.94, "RPBE": 0.48}, "agreement": "The slab's 3 methods with dispersion agree on the sign, and span 0.88 eV, or 24% of r²SCAN+rVV10's value. RPBE, without dispersion, has the opposite sign to r²SCAN+rVV10."}, {"quantity": "reaction energy", "definition": "The energy of the path's end less that of the reactants apart. It's negative where the step releases energy. The product is the minimum in which this path ends, and may not be the lowest.", "eV": {"r²SCAN+rVV10": -3.49, "HSE06-D3(BJ)": -3.64, "rev-vdW-DF2": -2.81, "RPBE": 0.55}, "agreement": "The slab's 3 methods with dispersion agree on the sign, and span 0.83 eV, or 24% of r²SCAN+rVV10's value. RPBE, without dispersion, has the opposite sign to r²SCAN+rVV10."}, {"quantity": "reaction energy to the lowest product found", "definition": "The same equation's energy, to the lowest product of a separate search over sites and conformers, which a learned potential proposed and DFT relaxed. No path to that product was calculated. This case's series take this value. Its route or site, before it relaxed: with the molecule's Hf brought to an O atom bonded to two Ti, and its N to a Ti atom bonded to five O. In it Ti135 is bonded to O141, N147, O129, O131, O122 and O111; O139 is bonded to Ti115, Ti133 and Hf145; Hf145 is bonded to N156, O140, O139, N174, O128 and N165; N147 is bonded to C146, C148 and Ti135.", "eV": {"r²SCAN+rVV10": -3.58, "HSE06-D3(BJ)": -3.81, "rev-vdW-DF2": -2.87, "RPBE": 0.5}, "agreement": "The slab's 3 methods with dispersion agree on the sign, and span 0.94 eV, or 26% of r²SCAN+rVV10's value. RPBE, without dispersion, has the opposite sign to r²SCAN+rVV10."}], "notes": ["The first path began above the adsorbed complex, and had its top at -2.91 eV from the reactants apart in r²SCAN+rVV10. So the potential also drove the step's bonds from that complex, and DFT tried the lowest of those paths. This record gives the second path. The first's last energy is -2.97 eV."], "states": {"about": "All of these are r²SCAN+rVV10's, unless a key names another method. An atom's number is its place in the cell, and a bonded neighbour is any atom within about 1.3 times the sum of the covalent radii, which at a saddle can be a mere contact. Energies count from the surface before the step, with any arriving gas far away. A slab's gap and edges are those of the whole thin slab at its k-points, surface states and underside included, so they aren't the material's own. Where a molecule has no bound empty level, its LUMO is a state of its box. The dipole is the whole cell's, and is positive where its positive end is on top.", "in_order": [{"state": "the surface before the step", "is": "a minimum", "lengths_Å": {"O127–Ti136": 1.97}, "bonded_neighbours_Å": {"O127": "Ti133 1.97, Ti136 1.97, Ti120 1.99", "Ti136": "O112 1.77, O142 1.82, O130 1.97, O127 1.97, O126 2.03"}, "bader_charges_e": {"O127": -1.23, "Ti136": 2.29}, "gap_eV": {"r²SCAN+rVV10": 2.89, "HSE06-D3(BJ)": 4.03}, "band_edges_from_the_vacuum_eV": {"r²SCAN+rVV10": {"highest_filled": -7.85, "lowest_empty": -4.96}, "HSE06-D3(BJ)": {"highest_filled": -8.58, "lowest_empty": -4.55}}, "dipole_e_Å": 0.0}, {"state": "the arriving gas", "is": "a molecule of HfC₈H₂₄N₄", "lengths_Å": {"Hf145–N147": 2.03}, "bonded_neighbours_Å": {"Hf145": "N147 2.03, N165 2.03, N174 2.04, N156 2.04", "N147": "C148 1.44, C146 1.45, Hf145 2.03"}, "bader_charges_e": {"Hf145": 2.4, "N147": -1.27}, "homo_lumo_gap_eV": {"r²SCAN+rVV10": 4.44, "HSE06-D3(BJ)": 4.79}}, {"state": "the path's start", "is": "a minimum", "energy_eV": -3.65, "lengths_Å": {"Hf145–O127": 2.61, "N147–Ti136": 2.11, "Hf145–N147": 2.36, "O127–Ti136": 1.94}, "bonded_neighbours_Å": {"O127": "Ti133 1.94, Ti136 1.94, Ti120 2.20, Hf145 2.61", "Ti136": "O112 1.91, O127 1.94, O126 1.95, O130 1.96, O142 2.06, N147 2.11", "Hf145": "N165 2.07, N147 2.36, N174 2.39, N156 2.42, O142 2.08, O139 2.10, O127 2.61", "N147": "C148 1.47, C146 1.47, Ti136 2.11, Hf145 2.36"}, "bader_charges_e": {"O127": -1.25, "Ti136": 2.31, "Hf145": 2.58, "N147": -1.21, "sum over the atoms from the gas": 0.44}, "gap_eV": {"r²SCAN+rVV10": 1.06, "HSE06-D3(BJ)": 2.0}, "dipole_e_Å": 0.7, "other_bonds_since_the_reactants": "Ti133–N174, Ti138–N156, O139–Hf145 and O142–Hf145 formed"}, {"state": "the path's end", "is": "a minimum", "energy_eV": -3.49, "lengths_Å": {"Hf145–O127": 2.36, "N147–Ti136": 1.94, "Hf145–N147": 3.31, "O127–Ti136": 1.94}, "bonded_neighbours_Å": {"O127": "Ti136 1.94, Ti133 1.95, Ti120 2.50, Hf145 2.36", "Ti136": "N147 1.94, O127 1.94, O126 1.96, O130 1.99, O142 2.03, O112 2.08", "Hf145": "O139 2.03, O142 2.05, O127 2.36, N165 2.04, N156 2.31, N174 2.42", "N147": "C146 1.44, C148 1.45, Ti136 1.94"}, "bader_charges_e": {"O127": -1.27, "Ti136": 2.29, "Hf145": 2.57, "N147": -1.17, "sum over the atoms from the gas": 0.57}, "gap_eV": {"r²SCAN+rVV10": 1.14, "HSE06-D3(BJ)": 2.05}, "dipole_e_Å": 0.74, "other_bonds_since_the_reactants": "Ti133–N174, Ti138–N156, O139–Hf145 and O142–Hf145 formed, and Ti120–O127 parted"}]}, "structures": {"about": "Positions in Å of the reacting groups and the atoms that hold them, with the vacuum along +z. The slab is periodic in its plane, so two bonded atoms may be printed a cell apart. The minima and saddles are r²SCAN+rVV10's.", "the path's start": "O112 -1.97 2.08 16.51; Ti120 0.01 -1.36 17.38; O126 -1.86 -0.83 17.45; O127 0.01 0.66 18.25; O130 -3.80 0.57 18.13; Ti133 1.90 1.04 18.10; Ti136 -1.90 1.01 18.09; Ti138 0.00 6.09 18.24; O139 1.48 2.92 18.75; O142 -1.57 2.92 18.78; Hf145 -0.04 2.48 20.12; C146 -3.06 1.50 20.79; N147 -1.84 0.96 20.19; C148 -1.61 -0.36 20.78; H149 -2.96 1.55 21.88; H150 -3.91 0.84 20.58; H151 -3.30 2.49 20.40; H152 -1.39 -0.26 21.85; H153 -2.50 -1.00 20.67; H154 -0.78 -0.87 20.30; C155 1.22 5.27 20.87; N156 0.00 4.91 20.12; C157 -1.14 5.53 20.84; H158 1.40 6.36 20.86; H159 2.09 4.79 20.43; H160 1.14 4.95 21.91; H161 -1.02 5.43 21.92; H162 -1.22 6.60 20.62; H163 -2.08 5.06 20.54; C164 -1.24 3.13 22.89; N165 -0.12 2.54 22.19; C166 0.77 1.99 23.19; H167 -1.73 2.39 23.55; H168 -0.92 3.96 23.54; H169 -2.00 3.52 22.22; H170 1.23 2.78 23.81; H171 1.56 1.40 22.75; H172 0.22 1.34 23.88; C173 1.88 -0.32 20.74; N174 1.88 1.06 20.23; C175 3.08 1.75 20.74; H176 1.15 -0.94 20.22; H177 1.66 -0.36 21.81; H178 2.86 -0.78 20.58; H179 3.96 1.13 20.57; H180 3.02 1.95 21.81; H181 3.23 2.69 20.22", "the path's end": "O112 -1.94 2.09 16.56; Ti120 -0.01 -1.41 17.35; O126 -1.82 -0.82 17.49; O127 0.00 0.83 18.47; O130 -3.84 0.62 17.92; Ti133 1.92 1.05 18.14; Ti136 -1.92 0.96 18.31; Ti138 0.00 6.08 18.24; O139 1.74 2.99 18.79; O142 -1.65 2.87 18.95; Hf145 0.12 2.65 19.97; C146 -3.62 0.95 20.68; N147 -2.37 0.48 20.13; C148 -1.92 -0.71 20.82; H149 -3.60 0.97 21.78; H150 -4.45 0.27 20.39; H151 -3.87 1.95 20.32; H152 -1.52 -0.46 21.82; H153 -2.75 -1.42 20.95; H154 -1.15 -1.23 20.26; C155 1.39 5.32 20.84; N156 0.14 4.96 20.12; C157 -0.97 5.47 20.95; H158 1.53 6.41 20.88; H159 2.25 4.88 20.34; H160 1.35 4.94 21.87; H161 -0.84 5.17 21.99; H162 -1.03 6.56 20.91; H163 -1.92 5.07 20.59; C164 -1.57 2.66 22.44; N165 -0.20 2.51 21.98; C166 0.67 2.33 23.11; H167 -1.92 1.75 22.94; H168 -1.65 3.48 23.17; H169 -2.25 2.88 21.62; H170 0.57 3.16 23.83; H171 1.72 2.28 22.81; H172 0.44 1.40 23.66; C173 1.67 -0.24 20.83; N174 1.93 1.08 20.25; C175 3.20 1.58 20.79; H176 0.78 -0.68 20.41; H177 1.55 -0.16 21.92; H178 2.51 -0.93 20.64; H179 4.01 0.88 20.56; H180 3.17 1.68 21.88; H181 3.46 2.55 20.35"}, "notes_on_the_results": {"doubts": ["In the path's start the molecule comes within 2.8 Å of its periodic image, so the values are those of a crowded layer."]}, "run_times": ["search for the step's paths with the learned potential PET-MAD and D3(BJ) (181 atoms): 11,855 s on 16 vCPUs (AMD EPYC).", "first guesses at the step's saddles with the learned potential PET-MAD and D3(BJ) (181 atoms): 1,342 s on 16 vCPUs (AMD EPYC).", "searches for saddles and their ends with a learned potential, and not DFT, 3 runs (181 atoms): 38 to 499 s each on one shared H100.", "turning groups about their bonds, with no energies: 5 s on 4 vCPUs (AMD EPYC).", "relaxations with a learned potential, and not DFT, 2 runs (181 atoms): 43 to 78 s each on one shared H100.", "checks of the proposed structures with the learned potential PET-MAD and D3(BJ), 2 runs (181 atoms): 44 to 1,113 s each on 8 vCPUs (AMD EPYC).", "r²SCAN+rVV10 relaxation in our DFT code, with the learned potential PET-MAD choosing the steps, 7 runs (144 to 181 atoms): 38 to 398 s each on 16 vCPUs (AMD EPYC, Intel Xeon).", "r²SCAN+rVV10 single point in our DFT code, with a search for lower electronic states, 12 runs (144 to 181 atoms): 80 to 530 s each on 16 vCPUs (AMD EPYC, Intel Xeon).", "r²SCAN+rVV10 relaxation of a molecule in our DFT code, with the learned potential PET-MAD choosing the steps (37 atoms): 97 s on 16 vCPUs (AMD EPYC).", "r²SCAN+rVV10 single point of a molecule in our DFT code, with a search for lower electronic states (37 atoms): 53 s on 16 vCPUs (AMD EPYC).", "r²SCAN+rVV10 search for saddles and their ends in our DFT code, with the learned potential PET-MAD choosing the steps, 2 runs (181 atoms): 588 to 3,922 s each on 16 vCPUs (AMD EPYC, Intel Xeon).", "search for the lowest product with the learned potential PET-MAD and D3(BJ) (181 atoms): 1,411 s on 16 vCPUs (AMD EPYC).", "rev-vdW-DF2 single point in our DFT code, with a search for lower electronic states, 2 runs (144 to 181 atoms): 51 to 106 s each on 16 vCPUs (AMD EPYC, Intel Xeon).", "RPBE single point in our DFT code, with a search for lower electronic states, 2 runs (144 to 181 atoms): 31 to 80 s each on 16 vCPUs (AMD EPYC).", "HSE06-D3(BJ) single point in our DFT code, with a search for lower electronic states, 2 runs (144 to 181 atoms): 22 to 24 s each on one H200.", "ωB97M-V single point in our DFT code, with a search for lower electronic states (181 atoms): 43 s on one H200.", "rev-vdW-DF2 single point of a molecule in our DFT code, with a search for lower electronic states (37 atoms): 39 s on 16 vCPUs (AMD EPYC).", "RPBE single point of a molecule in our DFT code, with a search for lower electronic states (37 atoms): 22 s on 16 vCPUs (AMD EPYC).", "HSE06-D3(BJ) single point of a molecule in our DFT code, with a search for lower electronic states (37 atoms): 14 s on one H200.", "rev-vdW-DF2 single points on 3 structures in our DFT code, with a search for lower electronic states (181 atoms): 265 s on 16 vCPUs (AMD EPYC).", "RPBE single points on 3 structures in our DFT code, with a search for lower electronic states (181 atoms): 214 s on 16 vCPUs (AMD EPYC).", "HSE06-D3(BJ) single points on 3 structures in our DFT code, with a search for lower electronic states (181 atoms): 63 s on one H200.", "r²SCAN+rVV10 force constants by finite differences in our DFT code, 9 runs (37 to 181 atoms): 288 to 2,047 s each on 16 vCPUs (AMD EPYC, Intel Xeon).", "search for paths from the adsorbed complex with the learned potential PET-MAD and D3(BJ) (181 atoms): 3,471 s on 8 vCPUs (AMD EPYC).", "r²SCAN+rVV10 search for a saddle in our DFT code, with the learned potential PET-MAD choosing the steps (181 atoms): 184 s on 16 vCPUs (AMD EPYC).", "rev-vdW-DF2 single points on 2 structures in our DFT code, with a search for lower electronic states (181 atoms): 192 s on 16 vCPUs (AMD EPYC).", "RPBE single points on 2 structures in our DFT code, with a search for lower electronic states (181 atoms): 115 s on 16 vCPUs (AMD EPYC).", "HSE06-D3(BJ) single points on 2 structures in our DFT code, with a search for lower electronic states (181 atoms): 46 s on one H100."]}